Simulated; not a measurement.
{"formula": "Ba2YRuO6", "space_group": "Fm-3m", "property": "altermagnetism and spin splitting", "method": {"name": "r²SCAN", "program": "dft", "known_error": "Its classing of a given order agreed with a second analysis for all 137 antiferromagnets in our tests, so it is as sure as the calculated order and structure."}, "notes": ["These values belong to the calculated collinear order, which may well not be the real one, and another order would have others.", "The remaining notes are on the crystal's structure and ground state.", "r²SCAN can choose the wrong magnetic order, or give one to a crystal that really has none."], "caution": "The crystal's structure or ground state is in some doubt; see the notes after the results.", "values": {"is_altermagnet": false, "largest_spin_moment_within_a_sphere_μB": 1.57}, "measured": ["Measured: ordered moment 2.05 μB (for Ru, at 1.8 K, by polarised neutron scattering, on a powder).", "Measured: ordered moment 2.11 μB (powder, for Ru, 4.2 K, neutron diffraction)."], "structure": {"cell": {"a": 8.349}, "sites": [["Ba", "8c", 0.25, 0.25, 0.25], ["Y", "4a", 0, 0, 0], ["Ru", "4b", 0.5, 0.5, 0.5], ["O", "24e", 0.2658, 0, 0]], "relaxed_in": "r²SCAN", "starting_structure": "a guess, made by putting other elements into a known structure and scaling its cell"}, "ground_state": {"method": "r²SCAN", "program": "dft", "energy_above_hull_meV_per_atom": 0, "magnetic_order": "antiferromagnetic"}, "notes_on_the_results": {"notes": ["In the calculated order, spins are opposed in 2/3 of the Ru–Ru pairs at 5.90 Å and in none at 8.35 Å. The real crystal's pattern can be another.", "It isn't an altermagnet, since a translation takes one spin's atoms to the other's, which makes the two spins' bands the same at every k-point. None of the orders that were searched is one.", "The remaining notes are on the crystal's structure and ground state.", "The crystal's relaxation began in space group P2_1/c with 20 atoms in the primitive cell, and ended within 0.03 Å of the higher symmetry of space group Fm-3m.", "Without a U, the gap in r²SCAN of a compound with moments on an open d shell can be several times too narrow.", "The ground state leaves out spin–orbit coupling, which is strong on Ru, and can change or remove the moments, and with them the order and any gap."]}}